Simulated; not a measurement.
{"formula": "Sr3Fe2TeO9", "space_group": "P-3c1", "property": "dielectric response", "method": {"name": "r²SCAN+U (U = 2.5 eV on Fe) finite displacements for the vibrations and the Born charges, by forces and Berry phases, and HSE06 perturbation theory for the electronic permittivity, at 0 K, in its magnetic order", "program": "dft", "known_error": "In our tests of this method on magnetic insulators in which HSE06 gave a value, most of them with a U, the electronic permittivity was typically 5% from the measured one (12 crystals, whose mean errors reached 10%), and the static one typically 7% (15, many measured at room temperature, whose mean errors reached 21%)."}, "notes": ["The indices and the reflectance, at normal incidence, hold well below the gap and above the vibrations, and the polarisability is by Clausius and Mossotti's relation. A single permittivity is a mean over directions, and the single index and the reflectance follow from the mean electronic permittivity. The principal indices are listed lowest first, and the birefringence is their spread.", "Tensors have x along a and y in the plane of a and b, and a Born tensor is that of the atom at its site's listed position, with a row for each direction of the field. An element's sites are numbered in the structure's order.", "The listed frequencies are harmonic, at Γ and transverse, with each degenerate set given once, and a negative one is imaginary. Stability away from Γ wasn't calculated.", "The values leave out spin–orbit coupling.", "The remaining notes are on the crystal's structure and ground state.", "In our tests on oxides, the gap in r²SCAN with a U missed measured ones by 0.5 eV on average, and was about as often too wide as too narrow.", "r²SCAN+U can choose the wrong magnetic order, or give one to a crystal that really has none."], "caution": "Some of these results are doubtful; see the notes after them.", "structure": {"cell": {"a": 5.596, "c": 13.686}, "sites": [["Sr", "2a", 0, 0, 0.25], ["Sr", "4d", "1/3", "2/3", 0.0886], ["Fe", "4d", "1/3", "2/3", 0.3246], ["Te", "2b", 0, 0, 0], ["O", "6f", 0.4642, 0, 0.25], ["O", "12g", 0.1238, 0.3227, 0.9197]], "relaxed_in": "r²SCAN+U (U = 2.5 eV on Fe)", "starting_structure": "a calculated one from the Open Quantum Materials Database"}, "values": {"static_permittivity": 22.7, "electronic_permittivity": 4.43, "ionic_permittivity": 18.3, "refractive_index": 2.1, "principal_refractive_indices": [2.062, 2.125, 2.125], "birefringence": 0.063, "reflectance_below_the_gap": 0.127, "electronic_polarisability_Å3_per_formula_unit": 23.6, "static_permittivity_tensor": [[22.2, 0, 0], [0, 22.2, 0], [0, 0, 23.7]], "electronic_permittivity_tensor": [[4.52, 0, 0], [0, 4.52, 0], [0, 0, 4.25]], "born_charges_e": [{"site": "Sr1", "mean": 2.51, "tensor": [[2.52, 0, 0], [0, 2.52, 0], [0, 0, 2.5]]}, {"site": "Sr2", "mean": 2.53, "tensor": [[2.56, 0.04, 0], [-0.04, 2.56, 0], [0, 0, 2.47]]}, {"site": "Fe", "mean": 4.1, "tensor": [[4.29, 0.21, 0], [-0.21, 4.29, 0], [0, 0, 3.71]]}, {"site": "Te", "mean": 5.42, "tensor": [[5.34, 0.25, 0], [-0.25, 5.34, 0], [0, 0, 5.58]]}, {"site": "O1", "mean": -2.43, "tensor": [[-1.84, 0, 0], [0, -3.35, 0.89], [0, 0.61, -2.11]]}, {"site": "O2", "mean": -2.32, "tensor": [[-1.81, 0.03, -0.03], [0.08, -2.78, 0.75], [-0.05, 0.85, -2.35]]}], "infrared_active_frequencies_cm-1": [73, 101, 111, 137, 152, 157, 157, 230, 234, 265, 273, 296, 301, 314, 342, 376, 394, 423, 559, 630, 633, 637, 765], "permittivity_that_each_adds": [0.02, 2.43, 1.91, 2.06, 1.12, 0.89, 1.24, 1.01, 2.65, 0.78, 0.1, 0.04, 0.0, 1.12, 1.62, 0.02, 0.09, 0.0, 0.23, 0.0, 0.35, 0.61, 0.0], "other_optical_frequencies_cm-1": [-31, 75, 99, 107, 115, 126, 138, 147, 149, 151, 167, 169, 175, 193, 208, 234, 238, 292, 303, 307, 321, 342, 398, 411, 417, 420, 433, 436, 545, 578, 600, 724, 733, 750, 757], "highest_polar_longitudinal_frequency_cm-1": 767}, "ground_state": {"method": "r²SCAN+U", "program": "dft", "energy_above_hull_meV_per_atom": 0, "magnetic_order": "antiferromagnetic"}, "notes_on_the_results": {"notes": ["Those differ slightly, which adds to the error of any difference between the runs, and can by itself fail a check.", "Perturbation theory here doesn't take r²SCAN with spin, so the electronic permittivity is HSE06's, on the same structure. The field's k-mesh was a little too coarse. So HSE06's response is corrected by half of the change that PBEsol+U shows from that mesh to a converged one, since HSE06's electronic permittivity changed by about that share in our tests. Uncorrected, the mean electronic permittivity is 4.34.", "Of the 18.3 that the ions add to the mean permittivity, 2.65 comes from the vibration at 234 cm⁻¹ (kinetic energy 65% O and 33% Fe), 2.43 from that at 101 cm⁻¹ (43% Sr, 31% O, 14% Te and 12% Fe) and 2.06 from that at 137 cm⁻¹ (70% Sr and 18% O).", "The lowest optical vibration's kinetic energy is 95% O, and the highest one's 94% O.", "The lowest frequency is too near zero to tell whether the crystal would distort, since for such a vibration a real one under 31 cm⁻¹ can't be told from an imaginary one.", "By site, the lowest vibration's kinetic energy is 75% O2 and 20% O1.", "The structure's symmetry forbids piezoelectricity.", "For comparison, the crystal was relaxed again and calculated wholly in PBEsol, with a U of 3.5 eV on Fe. Its volume there is 0.8% smaller. Its gap on the k-mesh is then 2.40 eV. That gives a mean electronic permittivity of 5.59 and no firm static one, with the lowest vibration at 36i cm⁻¹. That relaxation, and any run in PBEsol with phonons or Berry phases, count in this record's times, but not in its values."]}, "run_times": {"this_property": ["r²SCAN+U finite-difference Γ-point phonons with their ground state (30 atoms, 36 k-points, spin-polarised): 17 min on 16 vCPUs (Intel Xeon).", "r²SCAN+U single point with Berry-phase polarisation (30 atoms, 32 k-points, spin-polarised): 35 s on 4 vCPUs (Intel Xeon).", "r²SCAN+U single point with Berry-phase polarisation, 15 runs (30 atoms, 32 k-points, spin-polarised): 15 s to 2.7 min each on 16 vCPUs, summing to 11 min.", "HSE06 single point (30 atoms, 9 k-points, spin-polarised): 53 s on 16 vCPUs (Intel Xeon).", "HSE06 DFPT permittivity and Born charges with their ground state (30 atoms, 9 k-points, spin-polarised): 12 min on 32 vCPUs (Intel Xeon).", "PBEsol+U single point (30 atoms, 36 k-points, spin-polarised): 56 s on 4 vCPUs (Intel Xeon).", "PBEsol+U single point, 2 runs (30 atoms, 144 k-points, spin-polarised): 12 to 43 s each on 16 vCPUs.", "PBEsol+U single point with band energies, 4 runs (30 atoms, 144 k-points, spin-polarised): from 17 s (bands at 17 k-points) to 79 s (bands at 34 k-points) on 16 vCPUs, summing to 3.2 min.", "PBEsol+U DFPT permittivity and Born charges with their ground state (30 atoms, 9 k-points, spin-polarised): 90 s on 16 vCPUs (Intel Xeon).", "PBEsol+U DFPT permittivity and Born charges with their ground state (30 atoms, 50 k-points, further k-points of its own for the field's response, spin-polarised): 50 s on 16 vCPUs (AMD EPYC).", "PBEsol+U relaxation (30 atoms, 36 k-points, spin-polarised, 6 steps): 18 s on 16 vCPUs (Intel Xeon).", "PBEsol+U DFPT Γ-point phonons, permittivity and Born charges with their ground state (30 atoms, 50 k-points, further k-points of its own for the field's response, spin-polarised): 7.6 min on 16 vCPUs (Intel Xeon).", "Together these used 18 vCPU-hours."]}}